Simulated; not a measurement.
{"material": "I4/mmm ZrH₂(112) on Fd-3m YNi₂(100)", "family": "joints between two conductors", "design": {"substrate": "YNi2", "film": "ZrH2", "fit": 1}, "method": "One abrupt interface between two stoichiometric slabs in vacuum, at 0 K, with the film strained to the substrate. Indices are on the axes of each space group's standard setting. Each crystal was relaxed beforehand in r²SCAN+rVV10 in VASP. The learned potential PET-MAD ranked its faces and endings, and with D3 chose the arrangement, and but for magnetic metals and some other magnets set the film's thinning and inner displacements and each slab's far face, which DFT holds as they are. r²SCAN+rVV10 in our DFT code (PAW, 480 eV, dipole correction) relaxed up to 6 Å on each side of the interface, and the same atoms of each slab alone, for up to three pairs of endings. The values are those of the pair with the highest work of separation less the cost of its two cuts, which is the potential's less what the bare slabs gain in DFT.", "check_against_measurements": {"summary": "The works were compared with published values for 30 pairs. The 6 pairs of solid elements, whose values rest on estimated surface energies, were 0.27 J/m² off (root mean square), but the 24 of a metal on a carbide, nitride or boride, mostly measured as liquid drops and then raised by 28% (the median by which the solid metals' calculated surface energies exceed their liquids' measured surface tensions), were 1.3 J/m² too high on average, and their differences hardly beat predicting none (1.15 against 1.26 J/m²). The work functions of 41 faces, nearly all of elements, were 0.31 eV off, and 0.11 eV too low on average. Works between other compounds, and the distance, are unchecked. About a fifth of the library was added after this comparison: most of its magnets, ordered alloys and semimetals, every crystal of over 24 atoms, and those with Pr, Nd or a noble gas.", "properties": {"work of separation": {"bar": "missed, with an error in a change of 1.18 J/m², against a bar of 0.45 and 1.44 for predicting no change", "least_change_taken_as_resolved": "1.45 J/m²"}, "contact potential": {"bar": "missed, with an error in a change of 0.41 eV, against a bar of 0.30 and 0.82 for predicting no change", "least_change_taken_as_resolved": "0.45 eV"}}}, "warnings": ["Nothing tests how far the two crystals would react in time, or whether this interface could be grown. Other faces, endings or oxygen contents can give very different values."], "substrate": {"formula": "YNi2", "space_group": "Fd-3m", "lattice_lengths_A": [7.101, 7.101, 7.101], "face": "(100)", "cells_in_the_ending": 1, "outer_planes_before_relaxing": "Y, Ni₂ at 0.9 Å, Y at 1.8 Å, Ni₂ at 2.7 Å", "on_the_relaxed_bare_face": "each element's outermost atom lies at a depth of 0.0 Å for Y and 1.0 Å for Ni", "bare_work_function_eV": 2.89}, "film": {"formula": "ZrH2", "space_group": "I4/mmm", "lattice_lengths_A": [3.508, 3.508, 4.443], "face": "(112)", "cells_in_the_ending": 1, "outer_planes_before_relaxing": "ZrH₂, ZrH₂ at 1.7 Å", "on_the_relaxed_bare_face": "each element's outermost atom lies at a depth of 0.0 Å for H and 0.3 Å for Zr", "note": "The lattice lengths are the unstrained crystal's, and the bare levels the strained film's.", "bare_work_function_eV": 3.21}, "fit": "3 cells of ZrH₂(112) on 2 of YNi₂(100), with [1-10] along [011], in 50.4 Å² and 105 atoms; the film is strained by +1.2% and +0.5% in the plane and −1.0% along its normal", "values": {"work_of_separation_J_per_m2": 2.83, "shortest_distance_across_A": 2.19, "contact_potential_eV": 0.32}, "standard_errors": {}, "definitions": {"work_of_separation_J_per_m2": "The energy to part the interface into two relaxed slabs, with the film still strained.", "shortest_distance_across_A": "The shortest distance between an atom of the substrate and one of the film.", "contact_potential_eV": "The film's work function less the substrate's, on the bare faces that join."}, "search": ["the learned potential PET-MAD, with D3's dispersion, relaxed 32 placings of 2 pairs of endings, and has a work of separation of 3.10 J/m² for this one", "YNi₂ ends, before relaxing and in one cell of its face, in Y, Ni₂ at 0.9 Å, Y at 1.8 Å, Ni₂ at 2.7 Å", "ZrH₂ ends, before relaxing and in one cell of its face, in ZrH₂, ZrH₂ at 1.7 Å"], "other_endings": ["in the same DFT with YNi₂ ending in Ni₂, Y at 0.9 Å, Ni₂ at 1.8 Å, Y at 2.7 Å, which ranks 0.18 J/m² behind: contact potential −0.79 eV and work of separation 2.66 J/m², with a bare work function of 3.99 eV for YNi₂ and H–Ni nearest across (its joined cell's furthest atom, of Y, moved 0.74 Å)"], "bonding": "shortest distance across 2.19 Å (H–Y, the film's atom first); contacts within 1.17 times their covalent radii and 0.7 Å of both atoms' shortest: H–Y 7.9 per nm² at 2.19 Å, Zr–Ni 9.9 per nm² at 2.49–3.20 Å", "structure": {"cell_A": [[5.021, 0.0, 0.0], [0.0, 10.042, 0.0], [0.0, 0.0, 36.0]], "symbols": "Ni Ni Y Ni Ni Y Ni Ni Y Ni Ni Y Ni Ni Y Ni Ni Y Ni Ni Y Ni Ni Y Ni Ni Y Ni Ni Y Ni Ni Y Ni Ni Y Ni Ni Y Ni Ni Y Zr H H Zr H H Zr H H Zr H H Zr H H Zr H H Zr H H Zr H H Zr H H Zr H H Zr H H Zr H H Zr H H Zr H H Zr H H Zr H H Zr H H Zr H H Zr H H Zr H H Zr H H", "substrate_atoms": 42, "positions_from_the_learned_potential_A": [[2.51, 1.24, 6.57], [2.51, 3.79, 6.56], [0.0, 10.04, 6.88], [1.23, 2.51, 8.14], [3.79, 2.51, 8.14], [2.51, 10.04, 8.93], [0.0, 3.78, 9.84], [0.0, 1.24, 9.84], [2.51, 2.51, 10.71], [3.77, -0.0, 11.6], [1.26, 10.04, 11.6], [5.02, 2.49, 12.48], [2.51, 1.25, 13.41], [2.51, 3.74, 13.37], [0.0, 0.01, 14.28], [1.26, 2.5, 15.18], [3.76, 2.5, 15.18], [2.51, 0.05, 16.19], [5.02, 3.77, 16.92], [0.0, 1.3, 17.0], [2.51, 2.84, 17.89], [2.51, 6.26, 6.57], [2.51, 8.81, 6.56], [0.0, 5.02, 6.88], [1.23, 7.53, 8.14], [3.79, 7.53, 8.14], [2.51, 5.02, 8.93], [0.0, 8.8, 9.84], [0.0, 6.26, 9.84], [2.51, 7.53, 10.71], [3.77, 5.02, 11.6], [1.26, 5.02, 11.6], [0.0, 7.55, 12.47], [2.51, 6.28, 13.33], [2.51, 8.81, 13.37], [5.01, 5.01, 14.19], [1.28, 7.55, 15.09], [3.73, 7.55, 15.09], [2.5, 5.04, 15.87], [5.02, 8.74, 16.78], [5.02, 6.28, 16.76], [2.51, 7.36, 17.77], [0.0, 5.86, 29.02], [1.19, 7.54, 29.44], [3.84, 7.54, 29.43], [2.51, 7.51, 27.76], [3.69, 5.83, 27.61], [1.33, 5.83, 27.61], [5.02, 5.76, 26.0], [1.27, 7.43, 26.03], [3.74, 7.43, 26.03], [2.5, 7.34, 24.39], [3.75, 5.66, 24.39], [1.26, 5.66, 24.39], [5.01, 5.6, 22.72], [1.24, 7.27, 22.72], [3.77, 7.27, 22.72], [2.51, 7.21, 21.06], [3.79, 5.54, 21.02], [1.23, 5.55, 21.03], [5.02, 5.38, 19.19], [1.17, 7.19, 19.48], [3.85, 7.19, 19.48], [0.0, 9.21, 29.02], [1.19, 0.84, 29.44], [3.84, 0.84, 29.43], [2.51, 0.81, 27.76], [3.69, 9.18, 27.61], [1.33, 9.18, 27.61], [5.02, 9.11, 26.0], [1.27, 0.74, 26.03], [3.74, 0.74, 26.03], [2.5, 0.64, 24.39], [3.75, 9.01, 24.39], [1.26, 9.01, 24.39], [5.01, 8.95, 22.72], [1.25, 0.57, 22.72], [3.76, 0.57, 22.73], [2.51, 0.52, 20.99], [3.77, 8.89, 21.04], [1.25, 8.89, 21.04], [5.02, 8.99, 19.3], [1.29, 0.55, 19.36], [3.73, 0.55, 19.37], [0.0, 2.52, 29.02], [1.19, 4.19, 29.44], [3.84, 4.19, 29.43], [2.51, 4.16, 27.76], [3.69, 2.49, 27.61], [1.33, 2.48, 27.61], [5.02, 2.42, 26.0], [1.27, 4.08, 26.03], [3.74, 4.09, 26.03], [2.5, 3.99, 24.39], [3.75, 2.31, 24.39], [1.26, 2.32, 24.39], [5.01, 2.23, 22.78], [1.23, 3.93, 22.75], [3.78, 3.93, 22.75], [2.51, 3.89, 21.11], [3.73, 2.19, 21.16], [1.28, 2.19, 21.16], [0.0, 2.08, 19.58], [1.25, 3.74, 19.48], [3.76, 3.74, 19.48]], "relaxed_positions_A": [[2.51, 1.24, 6.57], [2.51, 3.79, 6.56], [0.0, 10.04, 6.88], [1.23, 2.51, 8.14], [3.79, 2.51, 8.14], [2.51, 10.04, 8.93], [0.0, 3.78, 9.84], [0.0, 1.24, 9.84], [2.51, 2.51, 10.71], [3.77, 0.0, 11.6], [1.26, 10.04, 11.6], [5.02, 2.47, 12.5], [2.51, 1.25, 13.42], [2.51, 3.75, 13.33], [-0.0, 0.03, 14.37], [1.27, 2.53, 15.18], [3.75, 2.53, 15.18], [2.51, 0.14, 16.44], [5.02, 3.84, 16.88], [-0.0, 1.4, 16.96], [2.51, 3.11, 17.88], [2.51, 6.26, 6.57], [2.51, 8.81, 6.56], [0.0, 5.02, 6.88], [1.23, 7.53, 8.14], [3.79, 7.53, 8.14], [2.51, 5.02, 8.93], [0.0, 8.8, 9.84], [0.0, 6.26, 9.84], [2.51, 7.53, 10.71], [3.77, 5.02, 11.6], [1.26, 5.02, 11.6], [-0.0, 7.6, 12.49], [2.51, 6.32, 13.3], [2.51, 8.84, 13.39], [5.02, 5.03, 14.18], [1.29, 7.6, 15.1], [3.73, 7.6, 15.1], [2.51, 5.1, 15.74], [5.02, 8.74, 16.85], [5.02, 6.31, 16.8], [2.51, 7.28, 17.79], [0.01, 5.88, 29.02], [1.19, 7.55, 29.45], [3.85, 7.55, 29.44], [2.52, 7.52, 27.76], [3.7, 5.84, 27.62], [1.33, 5.84, 27.62], [5.02, 5.77, 26.01], [1.27, 7.44, 26.04], [3.75, 7.44, 26.04], [2.51, 7.35, 24.4], [3.76, 5.67, 24.4], [1.26, 5.67, 24.4], [5.02, 5.56, 22.76], [1.23, 7.24, 22.74], [3.78, 7.24, 22.74], [2.51, 7.14, 21.1], [3.78, 5.47, 21.07], [1.23, 5.47, 21.07], [5.02, 5.35, 19.25], [1.18, 7.11, 19.52], [3.84, 7.11, 19.52], [0.01, 9.22, 29.02], [1.19, 0.85, 29.45], [3.85, 0.86, 29.44], [2.52, 0.82, 27.76], [3.7, 9.19, 27.62], [1.33, 9.19, 27.62], [5.02, 9.12, 26.01], [1.27, 0.75, 26.04], [3.75, 0.75, 26.04], [2.51, 0.65, 24.4], [3.76, 9.02, 24.4], [1.26, 9.02, 24.4], [5.02, 8.91, 22.76], [1.26, 0.53, 22.73], [3.75, 0.53, 22.73], [2.51, 0.45, 21.0], [3.76, 8.82, 21.08], [1.26, 8.82, 21.08], [5.02, 8.86, 19.34], [1.28, 0.42, 19.39], [3.73, 0.42, 19.39], [0.01, 2.53, 29.02], [1.19, 4.2, 29.45], [3.85, 4.2, 29.44], [2.52, 4.17, 27.76], [3.7, 2.5, 27.62], [1.33, 2.5, 27.62], [5.02, 2.43, 26.01], [1.27, 4.1, 26.04], [3.75, 4.1, 26.04], [2.51, 4.0, 24.4], [3.76, 2.33, 24.4], [1.26, 2.33, 24.4], [5.02, 2.18, 22.79], [1.22, 3.88, 22.76], [3.79, 3.88, 22.76], [2.51, 3.79, 21.13], [3.75, 2.12, 21.14], [1.26, 2.12, 21.14], [-0.0, 1.98, 19.48], [1.21, 3.69, 19.55], [3.8, 3.69, 19.55]], "largest_force_eV_per_A": 0.025}, "run_times": ["structure search with the learned potential PET-MAD and D3 (105 atoms): 191 s on 16 vCPUs (AMD EPYC).", "r²SCAN+rVV10 relaxation of a slab in our DFT code, 5 runs (42 to 105 atoms): 31 to 198 s each on 16 vCPUs (AMD EPYC, Intel Xeon).", "r²SCAN+rVV10 single point of a slab in our DFT code, 5 runs (42 to 105 atoms): 38 to 499 s each on 16 vCPUs (AMD EPYC, Intel Xeon)."]}